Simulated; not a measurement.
{"property": "how strain changes a hop's barrier", "host": "rhombohedral LaAlO3", "formula": "LaAlO3", "defect": "an interstitial Fe", "symbol": "Fe_i", "method": "Plane-wave PAW DFT, in a supercell of 160 sites with one k-point away from Γ, Gaussian smearing of 0.01 eV and no symmetry, at 0 K and without vibrations, dispersion or spin–orbit coupling. The starts are the lowest form and the highest saddle of the lowest path for long-range travel that a search with elastic bands had found in r²SCAN, without strain and with an older build. r²SCAN relaxed the atoms to 0.005 eV/Å without strain, and to 0.01 at each strain of the series. The saddle, to twice those forces, came from a minimum-mode search that tested its curvature and order once but not its ends, and was mostly followed by relaxations across that mode and our own Newton steps along it. HSE06 and PBEsol each moved the atoms again, without strain. Each method has its own lattice and elastic constants, and its cutoff's middle is 570 eV in r²SCAN, 510 eV in HSE06 and 510 eV in PBEsol. Each relaxed cell was searched for lower electronic states, with an open shell's net spin held. A strained one starts from the unstrained structure and magnetic order, so another form may come lower under strain. Dipoles come from the stress less the perfect supercell's, averaged over the defect's own symmetry.", "known_error": "This kind missed its check against measurements. The main methods missed five measured migration volumes, all small, by 93% of their mean size on average. Only one was in a host with a gap, germanium, where r²SCAN has the right sign but over twice the size. No saddle's anisotropy was checked. A migration volume can depend on the supercell's size, mostly in oxides and Ge. In r²SCAN a larger supercell changed 13 of 77 migration volumes by over 10% and 0.5 Å³, with a median of 19% among those. Ten of them were among the 32 in oxides, and two among the five in Ge.", "definitions": "Strain and stress are positive in tension. The conventional cell's a lies along x and its b in the plane of x and y, and tensors are listed as xx, yy, zz, yz, xz and xy. The elastic dipole is minus the formation energy's slope in the strain, with the atoms' chemical potentials fixed. The relaxation volume is that energy's slope in the pressure, where 1 Å³ is 6.24 meV/GPa. It's the crystal's change of volume at a fixed number of sites. An atom's listed neighbours are only its nearest, and may leave out bonds that are over about a tenth longer. The barrier is the saddle's energy over the lowest form's, which needn't lie beside it, and leaves out the defect's formation. The migration dipole is the saddle's less the mean over the lowest form's orientations, and a positive migration volume means that pressure raises the barrier. Under biaxial strain the crystal is a film on the named plane with a free face, and under uniaxial stress a bar along the named direction with free sides, both by linear elasticity. Slopes are for the printed orientation under each equivalent plane or direction. The series takes at each sign the one that lowers the energy most, as if the defect could turn, and does so for the form and the saddle separately, so it gives the easiest copy of this hop, which needn't be enough for long-range travel. The barrier's slopes hold only while a strain splits the lowest form's orientations by less than kT.", "notes": ["This host's stress is far from linear in a strain of 1%, so its elastic constants, and the volumes and slopes that rest on them, are rough.", "By the search, a change of spin on the way could lower the barrier.", "Another saddle on the path lay within 0.15 eV of this one, and could become the highest under strain.", "Another path's top lay within 0.15 eV of this saddle, and could come lower under strain.", "This charge needn't be the stable one at a given Fermi level.", "All the methods share a supercell and k-point that needn't have the host's symmetry. Where an unpaired electron has nearly equal orbitals to choose from, that can pick one or turn the dipole.", "At some strains the program doubted the state or energy of the lowest form (replaced_spins).", "The series has no value for the lowest form at a biaxial strain of -2% and a uniaxial strain of -1%, since the whole supercell distorted, so the strained host may not be stable around it.", "In r²SCAN the search for lower electronic states lowered the saddle by 0.66 eV, and the values are for that lower state.", "In r²SCAN even the far atoms around the saddle moved by a mean 0.11 Å, so its dipole probably depends on the supercell.", "The series has no value for the saddle at a biaxial strain of -2%, a biaxial strain of +2% and a uniaxial strain of +1%, since the whole supercell distorted, so the strained host may not be stable around it."], "host_crystal": {"space_group": "R-3c", "a_b_c_Å": {"r²SCAN": [5.369, 5.369, 13.111], "HSE06": [5.359, 5.359, 13.07], "PBEsol": [5.354, 5.354, 13.05]}, "volume_per_atom_Å3": {"r²SCAN": 10.91, "HSE06": 10.83, "PBEsol": 10.8}, "bulk_modulus_GPa": {"r²SCAN": 200, "HSE06": 200, "PBEsol": 195}, "elastic_constants_in_r²SCAN_GPa": {"C11": 335, "C12": 164, "C13": 95, "C14": 47, "C24": -47, "C33": 427, "C44": 114, "C56": 47, "C66": 86}, "band_gap_eV": {"r²SCAN": 4.39, "HSE06": 5.46, "PBEsol": 3.94}, "gap_under_pressure_meV_per_GPa": {"r²SCAN": -5.9, "HSE06": -9.1, "PBEsol": -7.3}}, "lowest_form": {"charge": 0, "net_spin_μB": 0, "structure_in_r²SCAN": {"point_group_within_0.1_Å": "-1", "in_words": "One Fe lies between the sites, with 4 O at 1.98 Å, 2 La at 2.26 Å and 4 Al at 2.70 to 2.71 Å. The host's other largest moves are La by 0.36 Å and La by 0.36 Å.", "nearest_atoms_Å": ["Fe 0.00 0.00 0.00", "O 0.08 1.57 1.20", "O -0.08 -1.57 -1.20", "O 1.47 0.77 -1.08", "O -1.47 -0.77 1.08", "La -1.59 0.93 -1.30", "La 1.59 -0.93 1.30", "Al 1.35 2.35 0.00", "Al -1.35 0.78 2.20", "Al 1.35 -0.78 -2.20", "Al -1.35 -2.35 0.00"]}, "Bader_charges_and_volumes_in_r²SCAN": "Fe +0.55 e and 8.5 Å³; the perfect host's Al +2.60 e and 3.0 Å³; the perfect host's La +2.14 e and 16.6 Å³; the perfect host's O -1.58 e and 11.6 Å³", "elastic_dipole_eV": {"r²SCAN": [12.3, 12.5, 18.6, -1.8, 3.8, 0.7], "HSE06": [11.1, 12.6, 19.9, -1.9, 4.1, 1.8], "PBEsol": [9.7, 12.1, 19.3, -1.4, 3.6, 2.5]}, "relaxation_volume_Å3": {"r²SCAN": 11.5, "HSE06": 11.5, "PBEsol": 11.1}}, "saddle": {"charge": 0, "net_spin_μB": 2, "structure_in_r²SCAN": {"point_group_within_0.04_Å": "1", "in_words": "One Fe lies between the sites, with 2 O at 1.87 to 1.90 Å, 1 La at 2.11 Å, 1 O at 2.14 Å and 1 Al at 2.17 Å. One O has 1 Al at 1.87 Å, 1 Fe at 1.90 Å and 2 La at 2.37 to 2.41 Å, and lies 0.68 Å from a site of O, which in the perfect crystal has 6 neighbours at a mean 2.42 Å. The host's other largest moves are O by 0.45 Å, La by 0.44 Å, O by 0.40 Å and Al by 0.40 Å. The largest moments, in μB, are 1.86 on Fe.", "nearest_atoms_Å": ["O 0.85 -0.41 0.08", "Fe -0.85 0.41 -0.08", "O -2.50 -0.44 -0.33", "Al 1.78 0.53 -1.24", "La -1.01 2.51 -0.17", "O -1.05 0.40 2.04", "Al -0.96 -1.36 1.17", "La 1.74 0.55 2.05", "La 1.77 -2.63 -0.15", "O 3.32 -0.21 -0.35", "O 0.26 -1.92 2.29"]}, "Bader_charges_and_volumes_in_r²SCAN": "Fe +0.37 e and 10.0 Å³; O -1.45 e and 10.7 Å³", "elastic_dipole_eV": {"r²SCAN": [22.3, 25.2, 26.5, 0.9, 1.7, 0.0], "HSE06": [21.6, 21.3, 29.8, 2.8, 1.9, 0.1], "PBEsol": [18.2, 20.7, 29.7, 3.2, 0.5, -0.4]}, "relaxation_volume_Å3": {"r²SCAN": 19.7, "HSE06": 19.3, "PBEsol": 18.6}}, "hop": {"largest_moves_between_its_ends": "Fe by (0.0, 0.0, -1.9) Å", "barrier_eV": {"r²SCAN": 2.07, "HSE06": 1.8, "PBEsol": 2.19}, "migration_dipole_eV": {"r²SCAN": [9.9, 12.8, 7.9, 0.9, 1.7, 0.0], "HSE06": [9.7, 9.5, 9.9, 2.8, 1.9, 0.1], "PBEsol": [7.3, 9.7, 10.4, 3.2, 0.5, -0.4]}, "migration_volume_Å3": {"r²SCAN": 8.2, "HSE06": 7.8, "PBEsol": 7.5}, "slopes_of_the_barrier": {"meV_per_%_of_biaxial_strain": {"(0 0 1)": {"r²SCAN": -192, "HSE06": -147, "PBEsol": -121}}, "meV_per_%_of_strain_under_uniaxial_stress": {"[1 0 0]": {"r²SCAN": -15, "HSE06": -16, "PBEsol": 36}, "[1 1 0]": {"r²SCAN": -48, "HSE06": -31, "PBEsol": -32}, "[0 1 0]": {"r²SCAN": -67, "HSE06": -50, "PBEsol": -51}}}, "classical_rates_with_an_assumed_prefactor_of_1e13_per_s": {"at_400_°C": {"log10_of_hops_per_s": {"r²SCAN": -2.5, "HSE06": -0.5, "PBEsol": -3.4}, "factor_at_1_GPa_of_pressure": {"r²SCAN": 0.41, "HSE06": 0.43, "PBEsol": 0.45}, "range_of_the_methods_in_decades": 2.9}}}, "agreement_of_the_methods": "Each of the defect's volumes and slopes has 3 methods. Of the 7 that aren't close to zero, they differ on the sign of 1 (the uniaxial slope for the barrier on [1 0 0]), and their range is a median 26% of the largest size.", "series_in_r²SCAN": {"hydrostatic_pressure": {"volume_change_%": [-1.5, 0.0, 1.5], "pressure_GPa": [3.11, 0.0, -2.89], "lowest_form": {"change_in_formation_energy_meV": [221, 0, -219], "mean_distance_from_Fe_to_its_4_nearest_O_Å": [1.97, 1.977, 1.989]}, "saddle": {"change_in_formation_energy_meV": [376, 0, -364], "mean_distance_from_Fe_to_its_2_nearest_O_Å": [1.881, 1.886, 1.891]}, "barrier_eV": [2.228, 2.074, 1.929]}, "biaxial_strain_on_(0 0 1)": {"strain_%": [-2.0, -1.0, 0.0, 1.0, 2.0], "stress_GPa": [-9.87, -4.75, 0.0, 4.41, 8.51], "volume_change_per_unit_strain": 1.56, "lowest_form": {"change_in_formation_energy_meV": [null, 166, 0, -176, -351], "mean_distance_from_Fe_to_its_4_nearest_O_Å": [null, 1.97, 1.977, 1.99, 1.999]}, "saddle": {"change_in_formation_energy_meV": [null, 385, 0, -338, null], "mean_distance_from_Fe_to_its_2_nearest_O_Å": [null, 1.875, 1.886, 1.897, null]}, "barrier_eV": [null, 2.293, 2.074, 1.912, null]}, "uniaxial_stress_along_[1 0 0]_unless_another_is_named": {"strain_%": [-1.0, 0.0, 1.0], "stress_GPa": [-2.92, 0.0, 3.09], "volume_change_per_unit_strain": 0.35, "lowest_form": {"change_in_formation_energy_meV": [null, 0, -30], "mean_distance_from_Fe_to_its_4_nearest_O_Å": [null, 1.977, 1.976]}, "saddle": {"change_in_formation_energy_meV": [82, 0, null], "mean_distance_from_Fe_to_its_2_nearest_O_Å": [1.882, 1.886, null]}, "barrier_eV": [null, 2.074, null]}}, "run_times": ["r²SCAN relaxation and search for lower states of the perfect supercell, in the DFT code (160 atoms): 339 s on 8 vCPUs (AMD EPYC).", "r²SCAN relaxation and search for lower states, in the DFT code (161 atoms): 1,945 s on 8 vCPUs (AMD EPYC 9755).", "r²SCAN relaxations and searches for lower states under strain of the perfect supercell, in the DFT code, 5 runs (160 atoms): 477 to 950 s each on 8 vCPUs (AMD EPYC).", "r²SCAN relaxations and searches for lower states under strain, in the DFT code (161 atoms): 11,127 s on 8 vCPUs (AMD EPYC).", "r²SCAN saddle search and search for lower states, in the DFT code (161 atoms): 7,848 s on 8 vCPUs (AMD EPYC 9755).", "r²SCAN saddle searches and searches for lower states under strain, in the DFT code (161 atoms): 15,750 s on 8 vCPUs (AMD EPYC 9755).", "HSE06 relaxation and search for lower states of the perfect supercell, in the DFT code (160 atoms): 37 s on one H200.", "HSE06 relaxation and search for lower states, in the DFT code (161 atoms): 205 s on one H100.", "HSE06 saddle search and search for lower states, in the DFT code (161 atoms): 53 s on one H100.", "PBEsol relaxation and search for lower states of the perfect supercell, in the DFT code (160 atoms): 165 s on 8 vCPUs (AMD EPYC).", "PBEsol relaxation and search for lower states, in the DFT code (161 atoms): 457 s on 8 vCPUs (AMD EPYC 9755).", "PBEsol saddle search and search for lower states, in the DFT code (161 atoms): 644 s on 8 vCPUs (AMD EPYC 9755)."]}